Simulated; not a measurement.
{"formula": "Ti3Ru2Ag", "space_group": "P4/mmm", "property": "Bader charges", "method": {"name": "r²SCAN, with Bader's analysis of the density", "program": "our DFT code", "known_error": "In our tests on over 100 crystals, our DFT code's and VASP's mean charges of an element differed by 0.01 e in the median, and by about 0.3 e at most, in perchlorates, where our DFT code's match a calculation with all the electrons."}, "notes": ["Sites are numbered by element in the order of the structure's list, and are given only where an element's atoms differ by 0.05 e or more.", "A Bader charge is not an oxidation state: in a salt it's usually smaller, and in an alloy it also counts how the atoms share the space.", "Our own script averages the atoms' charges, and gives any maximum of the density on a bond between two like atoms of a non-metal or metalloid to those atoms.", "Electrons between the atoms, as in an electride, count as an atom's unless the density has a maximum there."], "structure": {"cell": {"a": 3.055, "c": 9.892}, "sites": [["Ti", "1a", 0, 0, 0], ["Ti", "2g", 0, 0, 0.3089], ["Ru", "2h", 0.5, 0.5, 0.1579], ["Ag", "1d", 0.5, 0.5, 0.5]], "relaxed_in": "r²SCAN", "starting_structure": "a calculated one from the Alexandria database"}, "values": {"mean_charges_e": {"Ti": 1.38, "Ru": -1.57, "Ag": -1.01}, "charges_of_unlike_sites_e": {"Ti1": 1.43, "Ti2": 1.36}, "mean_basin_volumes_Å3": {"Ti": 10.0, "Ru": 20.4, "Ag": 21.5}}, "ground_state": {"method": "r²SCAN", "program": "our DFT code", "energy_above_hull_meV_per_atom": 93, "magnetic_order": "none"}, "run_times": {"this_property": ["Our DFT code, r²SCAN single point with Bader charges (6 atoms, 972 k-points): 22 s on 4 vCPUs (Intel Xeon)."]}}